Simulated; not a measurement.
{"formula": "Cu2In2TeS3", "space_group": "C2", "property": "point defect", "of": {"defect": "Te vacancy"}, "method": {"name": "DD-RSH-CAM supercell at one k-point, with the atoms held where r²SCAN left them after a search in PBEsol, and corrected for its size", "program": "VASP 6.6.1, with our DFT code for the band gap and the permittivities, our DFT code for the step to the valence-band top, and pydefect 0.10.1 for the correction", "known_error": "Seven anion vacancies' levels were 0.2 eV from measured ones on average. Any check of this hybrid's levels against measurement, here or in the notes, used r²SCAN's step from the supercell's highest filled level to the valence-band top. None was repeated with the hybrid's own step, which is used here. That step is calculated in our DFT code, and is taken to be the same in VASP."}, "notes": ["Those differ slightly, which adds to the error of any difference between the runs, and can by itself fail a check.", "Charges from +2 to −2 were calculated, in a supercell of 48 atoms whose images lie 10.7 Å apart. There, at one mean-value k-point, away from Γ, VASP relaxed 13 defect structures with PBEsol, and then, with r²SCAN, the best at each charge that the defect held. A relaxation stops, often at its first step in the second functional, once it is predicted to gain under 4 meV more in the first or 8 meV in the second, and that gain is counted. One that runs out of steps may have up to 50 meV left. The size correction (after Kumagai and Oba) uses a static permittivity of 11.4 to 12.5 by axis, from our DFT code's perturbation theory with r²SCAN. That functional gives this crystal a direct gap of only 0.34 eV, so the permittivity is a rough one, from a coarse k-mesh that avoids the points of high symmetry.", "The remaining notes are on the crystal's structure and ground state.", "r²SCAN puts Cu's and Ag's filled d levels too high, so such a compound's gap is typically 0.6 to 1.1 eV too narrow, and can close."], "caution": "Some of these results are doubtful; see the notes after them.", "values": {"host_band_gap_eV": 1.33, "stable_charges": [2, 0], "transition_levels": [{"charges": "+2/0", "above_valence_band_eV": 0.06, "below_conduction_band_eV": 1.27}]}, "structure": {"cell": {"a": 12.778, "b": 5.715, "c": 5.678, "beta": 116.22}, "sites": [["Cu", "4c", 0.1382, 0, 0.415], ["In", "4c", 0.1297, 0.4597, 0.8648], ["Te", "2a", 0, 0.7695, 0], ["S", "2b", 0, 0.1974, 0.5], ["S", "4c", 0.2498, 0.7282, 0.7255]], "relaxed_in": "r²SCAN", "starting_structure": "a calculated one from the Open Quantum Materials Database"}, "ground_state": {"method": "r²SCAN", "program": "our DFT code", "energy_above_hull_meV_per_atom": 29, "magnetic_order": "none"}, "notes_on_the_results": {"notes": ["VASP then ran DD-RSH-CAM on five of the defect's structures and on the perfect cell, with the atoms held. Those are the states that were stable in r²SCAN or might become so, and the hybrid hasn't tested any other charge. The valence-band top is the perfect cell's highest level, moved by DD-RSH-CAM's own step from its k-point to the true top, and the gap of 1.3 eV is DD-RSH-CAM's by our DFT code. These values leave out spin–orbit coupling, which narrows the ground state's gap by 0.02 eV. The step from the perfect cell's highest filled level to the valence-band top is 0.24 eV, by two DD-RSH-CAM runs in our DFT code on r²SCAN's structures: the perfect supercell at its one k-point, and the crystal's own cell on a k-mesh. Having only one k-point shifts that level, usually downwards through the exact exchange, and counting the step from it cancels that error. DD-RSH-CAM's share of exact exchange falls from 100% at short range to 10% at long range, which is the inverse of the crystal's electronic permittivity, and is half way between at 0.4 Å. In our tests DD-RSH-CAM gives Cu₂O its measured gap, but makes those of CuCl, CuBr and CuI 0.5 to 0.8 eV too wide.", "As the Fermi level rises through the gap, the defect's charge goes from +2 to 0. (+2/0) lies 0.06 eV above the valence-band top and 1.27 eV below the conduction-band bottom. It takes more than one electron at once (negative U), and there the charge +1 lies 1.12 eV higher. No negative state was found to be stable in the gap (though the crossing (0/−1) lies only 0.37 eV inside the conduction band).", "Counting from the valence-band top, the study from r²SCAN's energies, in HSE06's gap of 1.0 eV, has (+2/0) at 0.02 eV. That puts (+2/0) 1.02 eV below HSE06's conduction-band bottom.", "At a charge of +2, its 2 nearest Cu (at first 2.59 Å away) move about 0.35 Å outwards, and its 2 nearest In (at first 2.76 Å away) move about 0.75 Å outwards. At a charge of 0, its 2 nearest Cu (at first 2.59 Å away) move about 0.35 Å outwards, and its 2 nearest In (at first 2.76 Å away) move about 0.55 Å inwards.", "That near the valence-band top, and at so high a charge, (+2/0) may not lie in the gap at all, given the error of the correction for the cell's size."]}, "run_times": {"this_property": ["Our DFT code, r²SCAN DFPT permittivity and Born charges with their ground state (8 atoms, 200 k-points, 9×9×9 k-mesh for the density and further k-points of its own for the field's response): 3.0 min on 16 vCPUs (AMD EPYC).", "Our DFT code, RPA@r²SCAN dielectric matrix at one q-point with its ground state (8 atoms, 4 k-points, 776 empty bands, 150 eV screening cutoff): 14 s on 16 vCPUs (AMD EPYC).", "Our DFT code, DD-RSH-CAM single point (8 atoms, 75 k-points): 91 s on 16 vCPUs (AMD EPYC).", "Our DFT code, r²SCAN single point (8 atoms, 48 k-points): 7 s on 4 vCPUs (Intel Xeon 6975P-C).", "Our DFT code, HSE06 single point (8 atoms, 75 k-points): 71 s on 16 vCPUs (AMD EPYC).", "Our DFT code, r²SCAN single point with band energies (8 atoms, 5×5×5 k-mesh, bands at 4 k-points): 12 s on 4 vCPUs (AMD EPYC).", "Our DFT code, r²SCAN DFPT permittivity and Born charges with their ground state (8 atoms, 48 k-points): 5.6 min on 4 vCPUs (Intel Xeon 6975P-C).", "Our DFT code, r²SCAN DFPT Γ-point phonons with their ground state (8 atoms, 48 k-points): 58 min on 4 vCPUs (Intel Xeon 6975P-C).", "pydefect, finite-size charge corrections, 18 runs: 2 to 4 s each on 4 vCPUs, summing to 43 s.", "Our DFT code, DD-RSH-CAM single point of the perfect supercell for the step to the valence-band top (48 atoms, 1 k-point): 15 s on 16 vCPUs (Intel Xeon).", "Our DFT code, DD-RSH-CAM single point with band edges for the step to the valence-band top (8 atoms, 125 k-points): 19 s on 16 vCPUs (Intel Xeon).", "Its runs, timed or not, include those on the perfect crystal, and the semilocal search for the defect's structures."]}}